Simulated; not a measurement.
{"formula": "Y2MgNi2", "space_group": "Cmmm", "property": "electric field gradients and quadrupole couplings", "method": {"name": "r²SCAN", "program": "our DFT code", "known_error": "In our tests on 74 crystals, 83 quadrupole couplings of various elements lay typically 10% from the measured ones, and within 25% four times in five, though small ones can be far off."}, "notes": ["The gradients are for atoms at rest. Vzz is the tensor's principal value of largest size. A coupling is the size of eQVzz/h, for the isotope's tabulated quadrupole moment Q (Stone, IAEA, INDC(NDS)-0833, 2021).", "The gradient at Ni is less sure than the known error says. In our repeats of gradients over 0.3 × 10²¹ V/m² that passed our other checks, our DFT code's and VASP's sizes differed by over a quarter at 17 of 48 sites of Ni and 12 of 44 of Ir, against 4% of all others."], "caution": "Some of these results are doubtful; see the notes after them.", "structure": {"cell": {"a": 3.906, "b": 14.468, "c": 3.692}, "sites": [["Y", "4i", 0, 0.1416, 0], ["Mg", "2c", 0.5, 0, 0.5], ["Ni", "4j", 0, 0.2989, 0.5]], "relaxed_in": "r²SCAN", "starting_structure": "a calculated one from the Alexandria database"}, "values": {"sites": {"Y": {"Vzz_1e21_V_per_m2": 1.78, "asymmetry": 0.99}, "Mg": {"Vzz_1e21_V_per_m2": -1.49, "asymmetry": 0.31, "Vzz_axis": "along b (towards a neighbouring Ni)", "isotope": "25Mg", "quadrupole_coupling_size_MHz": 7.16, "highest_NQR_line_MHz": 2.11}, "Ni": {"Vzz_1e21_V_per_m2": 4.43, "asymmetry": 0.5, "isotope": "61Ni", "quadrupole_coupling_size_MHz": 17.3, "highest_NQR_line_MHz": 9.02}}}, "ground_state": {"method": "r²SCAN", "program": "our DFT code", "energy_above_hull_meV_per_atom": 0, "magnetic_order": "none"}, "notes_on_the_results": {"notes": ["At Y and Ni, a coarser mesh of k-points may change the gradient by up to a quarter, or by 0.04 × 10²¹ V/m² where it is small.", "Where the asymmetry is near 1, Vzz's sign and axis say little."]}, "run_times": {"this_property": ["Our DFT code, r²SCAN single point with electric field gradients (5 atoms, 3,822 k-points): 18 s on 16 vCPUs (AMD EPYC).", "Our DFT code, r²SCAN single point with electric field gradients (5 atoms, 1,728 k-points): 28 s on 4 vCPUs (AMD EPYC).", "Together these used 6.7 vCPU-minutes."]}}